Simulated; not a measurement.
{"formula": "Au8InSb4", "space_group": "P-1", "property": "Bader charges", "method": {"name": "r²SCAN, with Bader's analysis of the density", "program": "our DFT code", "known_error": "In our tests on over 100 crystals, our DFT code's and VASP's mean charges of an element differed by 0.01 e in the median, and by about 0.3 e at most, in perchlorates, where our DFT code's match a calculation with all the electrons."}, "notes": ["Sites are numbered by element in the order of the structure's list, and are given only where an element's atoms differ by 0.05 e or more.", "A Bader charge is not an oxidation state: in a salt it's usually smaller, and in an alloy it also counts how the atoms share the space.", "Our own script averages the atoms' charges, and gives any maximum of the density on a bond between two like atoms of a non-metal or metalloid to those atoms.", "Electrons between the atoms, as in an electride, count as an atom's unless the density has a maximum there.", "The values leave out spin–orbit coupling."], "structure": {"cell": {"a": 6.7, "b": 6.927, "c": 7.812, "alpha": 78.6, "beta": 66.29, "gamma": 61.12}, "sites": [["Au", "2i", 0.1663, 0.2303, 0.651], ["Au", "2i", 0.3684, 0.7695, 0.6564], ["Au", "2i", 0.3823, 0.0078, 0.2995], ["Au", "2i", 0.4764, 0.7341, 0.9912], ["In", "1a", 0, 0, 0], ["Sb", "2i", 0.0171, 0.3825, 0.178], ["Sb", "2i", 0.2794, 0.6577, 0.3593]], "relaxed_in": "r²SCAN", "starting_structure": "a calculated one from the Alexandria database"}, "values": {"mean_charges_e": {"Au": -0.33, "In": 0.8, "Sb": 0.46}, "charges_of_unlike_sites_e": {"Au1": -0.37, "Au2": -0.34, "Au3": -0.23, "Au4": -0.38, "Sb1": 0.32, "Sb2": 0.6}, "mean_basin_volumes_Å3": {"Au": 22.1, "In": 19.0, "Sb": 23.8}}, "ground_state": {"method": "r²SCAN", "program": "our DFT code", "energy_above_hull_meV_per_atom": 59, "magnetic_order": "none"}, "run_times": {"this_property": ["Our DFT code, r²SCAN single point with Bader charges (13 atoms, 336 k-points): 41 s on 16 vCPUs (Intel Xeon)."]}}